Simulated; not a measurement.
{"formula": "RbTl2UBr8", "space_group": "P2/m", "property": "band gap", "method": {"name": "HSE06, without phonons or spin–orbit coupling", "program": "dft", "known_error": "We have no test on such magnets, and in our tests on four magnetic dioxides of actinides HSE06 missed the measured gap by 0.3 eV on average."}, "notes": ["Whether the gap is direct is judged in the zone of the magnetic cell, which is twice as large as the crystal's primitive cell and folds its bands.", "Spin–orbit coupling, which is left out, splits a partly filled f shell, and may change this gap markedly.", "The remaining notes are on the crystal's structure and ground state.", "A partly filled 5f shell has several states in r²SCAN, and a calculation can end in one that is up to 0.1 eV per atom above the lowest, with another gap and another ranking of the magnetic orders.", "The ground state's moments on uranium are the spins alone, without the orbital moments that spin–orbit coupling brings. The real moments on uranium, and their order, may be quite different, or they may vanish.", "r²SCAN puts the filled 5f levels of uranium too high and the empty ones too low, so the real gap may be much wider than r²SCAN's, as it was by 1.5 to 2 eV in our tests of three dioxides.", "r²SCAN+rVV10 can choose the wrong magnetic order, or give one to a crystal that really has none."], "caution": "The crystal's structure or ground state is in some doubt; see the notes after the results.", "values": {"band_gap_eV": 1.58, "gap_type": "indirect", "least_direct_gap_eV": 1.63, "band_gap_with_spin_orbit_eV": null}, "structure": {"cell": {"a": 6.235, "b": 9.988, "c": 7.734, "beta": 111.32}, "sites": [["Rb", "1a", 0, 0, 0], ["Tl", "2l", 0.5, 0.2235, 0.5], ["U", "1b", 0, 0.5, 0], ["Br", "2m", 0.5846, 0, 0.2664], ["Br", "2n", 0.4427, 0.5, 0.2181], ["Br", "4o", 0.0577, 0.3045, 0.7775]], "relaxed_in": "r²SCAN+rVV10", "starting_structure": "a calculated one from the Alexandria database"}, "ground_state": {"method": "r²SCAN+rVV10", "program": "dft", "energy_above_hull_meV_per_atom": 67, "band_gap_eV": 0.92, "band_gap_with_spin_orbit_eV": 0.83, "magnetic_order": "antiferromagnetic", "kind_of_order_is_decided_in_this_method": false}, "notes_on_the_results": {"notes": ["HSE06 with spin–orbit coupling isn't set up here for magnets. The change that the coupling makes in r²SCAN+rVV10 would leave a gap of 1.50 eV, but what it does to this partly filled shell there needn't hold in HSE06.", "The remaining notes are on the crystal's structure and ground state.", "The crystal's relaxation moved far from the starting structure.", "The crystal's strongest bonds, judged by their lengths, formed layers before its relaxation, and now form a three-dimensional network.", "The magnetic order is undecided, since the lowest states are too close to rank with confidence.", "The gap depends on the order: in r²SCAN+rVV10 and on the same k-points, another state, with a net moment of 1.0 μB per formula unit, has a gap that is 0.05 eV narrower."]}, "run_times": {"this_property": ["HSE06 single point with band energies, 2 runs (24 atoms, 8 k-points, bands at 7 k-points, spin-polarised): 13 to 19 min each on 32 vCPUs (Intel Xeon).", "PBEsol+U single point, 2 runs (24 atoms, 4 k-points, spin-polarised): 29 s to 1.7 min each on 4 vCPUs (Intel Xeon).", "PBEsol+U single point (24 atoms, 4 k-points, spin-polarised): 87 s on 16 vCPUs (Intel Xeon).", "PBEsol+U search for the lowest filling of the orbitals (24 atoms, 4 k-points, spin-polarised, light settings): 14 min on 4 vCPUs (Intel Xeon).", "Together these used 18 vCPU-hours."]}}